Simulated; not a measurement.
{"material": "ReB₂ on AlN(10-10)", "family": "contacts to nitride semiconductors", "design": {"semiconductor": "AlN", "face": "(10-10)", "contact": "ReB2"}, "name": "ReB₂ on AlN(10-10)", "semiconductor": "AlN", "semiconductor_face": "(10-10)", "contact": "ReB2", "contact_structure": "relaxed from COD 2310090", "contact_space_group": "P6_3/mmc", "spin": "none, so any magnetic order is left out", "terminating_element": null, "segregated_element": null, "method": "Periodic cells of alternating semiconductor and contact, each with two interfaces and its own orientation of the contact, which takes the strain. The learned potential PET-MAD chose each cell's endings and arrangement. Our DFT code then relaxed all but the semiconductor's middle in r²SCAN (PAW, 480 eV). A barrier joins r²SCAN's Fermi level to the bulk's HSE06 band edges through the electrostatic potential in that middle, with spin–orbit coupling in the valence edge. It and the interface energy are means of the cell's two interfaces. The interface energy is against the bulk semiconductor and the strained contact, whose strain energy is the learned potential's, at the chemical potentials given, which are in the middle of any range that is left free, and against the pure element for any added atoms. That with no reservoir has each cell at the potentials that favour it least, of those that the two crystals allow. A relaxation has settled once its forces are under 0.12 eV/Å and the next step promises under 0.03 eV, or once they are under 0.35 eV/Å and two steps have gained under 0.03 eV.", "check_against_measurements": {"summary": "This method failed its comparison with measurements on such contacts. Against published electron barriers of 13 contacts on GaN and AlN, it was 1.16 eV off (root mean square), though studies of n-type and p-type layers differ by more than that among themselves. Within one study, the difference between two contacts was 1.00 eV off, which is worse than the 0.42 eV of predicting none. AlGaN₂, BN, most compounds and interface energies are unchecked. That comparison came before the search was made to favour stoichiometric faces, and a rerun of most of its cases was still worse than predicting none. The calculated gaps of GaN and AlN are 3.15 and 5.61 eV, against a measured 3.43 (Liu et al., MRS Proceedings) and 6.02 (Physical Review B 82, 075208, 2010). So these values are this method's, and aren't known to be a real contact's.", "properties": {}}, "notes": ["with one cell, the barrier is that of the arrangement found, and another search could give a different one", "every interface is clean and at 0 K; the search lets the outer 3 to 4 Å of each crystal mix, which for a reactive metal can take up most or all of the contact, as that may be only 11 Å thick", "the search is short and can miss the lowest arrangement, and the barriers have no image lowering or band bending", "the k-mesh is shifted to leave out the zone's centre, so states at a band's very edge aren't sampled; a negative barrier means that the Fermi level lies in the band, and its size is rough", "VASP supplied the band edges' small steps from the k-mesh to the true extrema, and the spin–orbit shift", "in choosing the cells, any more or less N than a stoichiometric face has was priced at whichever end of the semiconductor's range of chemical potentials favours it least"], "electron_barrier_eV": 2.4, "hole_barrier_eV": 3.21, "hse06_band_gap_eV": 5.61, "interface_energy_J_per_m2": 3.26, "interface_energy_with_no_reservoir_J_per_m2": 3.44, "values_are": "means over the cells", "cells_without_a_result": 0, "barrier_standard_error_eV": 0.27, "barrier_standard_error_is": "from the 0.27 eV by which such a contact's cells usually scatter", "chemical_potentials_against_the_elements_eV": {"Al": -1.63, "N": -1.63, "Re": -0.69, "B": -0.34}, "cells": [{"contact_face": "(0001)", "contact_strains_percent": [7.0, -1.1], "area_angstrom2": 30.9, "formula": "Al36B38N36Re20", "electron_barrier_eV": 2.4, "hole_barrier_eV": 3.21, "interface_energy_J_per_m2": 3.26, "rough_electron_barriers_at_the_semiconductors_upper_and_lower_faces_from_the_field_in_its_middle_eV": [2.27, 2.52], "k_mesh": [6, 6, 1], "largest_force_eV_per_angstrom": 0.109, "relaxation_settled": true, "thickest_mixed_layer_angstrom": 0.0, "contact_atoms": 58, "contact_atoms_over_3.6_angstrom_from_the_semiconductors": 46, "structure_from_the_learned_potential": {"lattice_angstrom": [[3.106, 4.974, 0.0], [-3.106, 4.974, 0.0], [0.003, 3.412, 43.056]], "species": ["B", "B", "B", "B", "Re", "Re", "Re", "Re", "B", "B", "Al", "Al", "N", "N", "N", "N", "Al", "Al", "Al", "Al", "N", "N", "N", "N", "Al", "Al", "Al", "N", "Al", "N", "Al", "N", "Al", "N", "Al", "N", "Al", "N", "Al", "N", "Al", "N", "Al", "N", "Al", "N", "Al", "N", "Al", "N", "Al", "N", "Al", "N", "Al", "N", "Al", "N", "Al", "N", "Al", "N", "Al", "N", "Al", "N", "Al", "Al", "N", "N", "Al", "Al", "N", "N", "Al", "Al", "N", "N", "Al", "Al", "N", "N", "B", "B", "B", "B", "Re", "Re", "Re", "Re", "B", "B", "B", "B", "B", "B", "B", "B", "Re", "Re", "Re", "Re", "B", "B", "B", "B", "B", "B", "B", "B", "Re", "Re", "Re", "Re", "B", "B", "B", "B", "B", "B", "B", "B", "Re", "Re", "Re", "Re", "B", "B", "B", "B"], "cartesian_positions_angstrom": [[-0.006, 7.672, -15.375], [-0.006, 2.698, -15.375], [1.546, 5.234, -15.371], [-1.56, 5.234, -15.371], [1.549, 3.536, -13.941], [-1.557, 3.536, -13.941], [-0.006, 5.976, -13.912], [-0.006, 1.002, -13.912], [0.001, 7.54, -12.475], [0.001, 2.567, -12.475], [-0.003, 5.058, -11.363], [-0.003, 0.085, -11.363], [0.001, 8.098, -11.141], [0.001, 3.124, -11.141], [1.55, 5.574, -10.354], [-1.555, 5.574, -10.354], [1.553, 7.453, -10.256], [-1.553, 7.453, -10.256], [1.551, 4.985, -8.536], [-1.554, 4.985, -8.536], [-1.554, 3.085, -8.506], [1.552, 3.085, -8.506], [-0.002, 0.599, -7.639], [-0.002, 5.572, -7.639], [-0.001, 2.495, -7.604], [-0.001, 7.468, -7.604], [0.0, 4.988, -5.828], [-0.0, 3.089, -5.829], [0.0, 0.015, -5.828], [-0.0, 8.063, -5.829], [-1.553, 2.501, -4.931], [1.553, 5.576, -4.931], [1.553, 2.501, -4.931], [-1.553, 5.576, -4.931], [1.553, 4.988, -3.138], [1.553, 3.089, -3.138], [-1.553, 4.988, -3.138], [-1.553, 3.089, -3.138], [0.0, 2.501, -2.242], [0.0, 0.602, -2.242], [0.0, 7.475, -2.242], [0.0, 5.576, -2.242], [0.0, 0.014, -0.448], [0.0, 8.062, -0.448], [0.0, 4.988, -0.448], [0.0, 3.089, -0.448], [1.553, 2.501, 0.448], [-1.553, 5.576, 0.448], [-1.553, 2.501, 0.448], [1.553, 5.576, 0.448], [-1.553, 4.988, 2.242], [-1.553, 3.089, 2.242], [1.553, 4.988, 2.242], [1.553, 3.089, 2.242], [0.0, 7.475, 3.138], [0.0, 5.576, 3.138], [0.0, 2.501, 3.138], [0.0, 0.602, 3.138], [0.0, 4.988, 4.931], [0.0, 3.089, 4.931], [0.0, 0.014, 4.931], [0.0, 8.062, 4.931], [-1.553, 2.501, 5.82], [1.553, 5.576, 5.837], [1.553, 2.501, 5.82], [-1.553, 5.576, 5.837], [-1.552, 4.985, 7.621], [1.554, 4.985, 7.621], [1.554, 3.087, 7.622], [-1.552, 3.087, 7.622], [0.002, 7.47, 8.5], [0.002, 2.496, 8.5], [0.001, 0.598, 8.54], [0.001, 5.572, 8.54], [0.002, 9.943, 10.314], [0.002, 4.969, 10.314], [0.002, 8.059, 10.306], [0.002, 3.086, 10.306], [-1.551, 7.481, 11.197], [1.554, 7.481, 11.197], [-1.551, 5.606, 11.214], [1.555, 5.606, 11.214], [-1.553, 5.166, 12.657], [1.553, 5.166, 12.657], [-1.551, 3.545, 13.036], [1.554, 3.545, 13.036], [-1.549, 6.894, 14.311], [1.557, 6.894, 14.311], [0.002, 9.446, 14.315], [0.002, 4.473, 14.315], [0.004, 6.151, 15.771], [0.004, 1.178, 15.771], [1.556, 3.633, 15.803], [-1.55, 3.633, 15.803], [0.002, 4.447, 16.52], [-1.552, 6.932, 16.509], [1.554, 6.932, 16.509], [0.002, 9.421, 16.52], [0.003, 6.12, 18.012], [1.556, 3.63, 18.011], [-1.55, 3.63, 18.011], [0.003, 1.147, 18.012], [0.002, 4.448, 19.506], [-1.552, 6.932, 19.506], [1.554, 6.932, 19.506], [0.002, 9.422, 19.506], [-0.0, 6.125, 20.233], [1.553, 3.638, 20.233], [-1.553, 3.638, 20.233], [-0.0, 1.152, 20.233], [0.0, 4.456, 21.731], [-1.552, 6.942, 21.731], [1.553, 6.942, 21.731], [0.0, 9.429, 21.731], [-0.001, 6.125, 23.226], [1.552, 3.638, 23.225], [-1.554, 3.638, 23.225], [-0.001, 1.152, 23.226], [-0.002, 4.445, 23.953], [-1.554, 6.932, 23.954], [1.552, 6.932, 23.954], [-0.002, 9.419, 23.953], [-0.0, 6.116, 25.451], [1.553, 3.629, 25.447], [-1.553, 3.629, 25.447], [-0.0, 1.142, 25.451], [-0.002, 4.447, 26.95], [-1.555, 6.928, 26.948], [1.551, 6.928, 26.948], [-0.002, 9.42, 26.95]]}, "structure_relaxed_in_r2scan": {"lattice_angstrom": [[3.106, 4.974, 0.0], [-3.106, 4.974, 0.0], [0.004, 3.416, 43.01]], "species": ["B", "B", "B", "B", "Re", "Re", "Re", "Re", "B", "B", "Al", "Al", "N", "N", "N", "N", "Al", "Al", "Al", "Al", "N", "N", "N", "N", "Al", "Al", "Al", "N", "Al", "N", "Al", "N", "Al", "N", "Al", "N", "Al", "N", "Al", "N", "Al", "N", "Al", "N", "Al", "N", "Al", "N", "Al", "N", "Al", "N", "Al", "N", "Al", "N", "Al", "N", "Al", "N", "Al", "N", "Al", "N", "Al", "N", "Al", "Al", "N", "N", "Al", "Al", "N", "N", "Al", "Al", "N", "N", "Al", "Al", "N", "N", "B", "B", "B", "B", "Re", "Re", "Re", "Re", "B", "B", "B", "B", "B", "B", "B", "B", "Re", "Re", "Re", "Re", "B", "B", "B", "B", "B", "B", "B", "B", "Re", "Re", "Re", "Re", "B", "B", "B", "B", "B", "B", "B", "B", "Re", "Re", "Re", "Re", "B", "B", "B", "B"], "cartesian_positions_angstrom": [[-0.003, 7.694, -15.364], [-0.003, 2.72, -15.364], [1.549, 5.27, -15.379], [-1.557, 5.27, -15.379], [1.552, 3.567, -13.942], [-1.554, 3.567, -13.942], [-0.004, 5.916, -13.93], [-0.004, 0.942, -13.93], [0.0, 7.496, -12.5], [0.0, 2.522, -12.5], [-0.001, 5.074, -11.353], [-0.001, 0.101, -11.353], [-0.001, 8.082, -11.159], [-0.001, 3.108, -11.159], [1.552, 5.578, -10.335], [-1.554, 5.578, -10.335], [1.552, 7.451, -10.269], [-1.554, 7.451, -10.269], [1.552, 4.991, -8.541], [-1.553, 4.991, -8.541], [-1.553, 3.092, -8.509], [1.553, 3.092, -8.509], [-0.0, 0.602, -7.631], [-0.0, 5.575, -7.631], [-0.0, 2.499, -7.612], [-0.0, 7.472, -7.612], [-0.0, 4.99, -5.833], [-0.0, 3.09, -5.827], [-0.0, 0.016, -5.833], [-0.0, 8.064, -5.827], [-1.553, 2.501, -4.931], [1.553, 5.576, -4.931], [1.553, 2.501, -4.931], [-1.553, 5.576, -4.931], [1.553, 4.988, -3.138], [1.553, 3.089, -3.138], [-1.553, 4.988, -3.138], [-1.553, 3.089, -3.138], [0.0, 2.501, -2.242], [0.0, 0.602, -2.242], [0.0, 7.475, -2.242], [0.0, 5.576, -2.242], [0.0, 0.014, -0.448], [0.0, 8.062, -0.448], [0.0, 4.988, -0.448], [0.0, 3.089, -0.448], [1.553, 2.501, 0.448], [-1.553, 5.576, 0.448], [-1.553, 2.501, 0.448], [1.553, 5.576, 0.448], [-1.553, 4.988, 2.242], [-1.553, 3.089, 2.242], [1.553, 4.988, 2.242], [1.553, 3.089, 2.242], [0.0, 7.475, 3.138], [0.0, 5.576, 3.138], [0.0, 2.501, 3.138], [0.0, 0.602, 3.138], [0.0, 4.988, 4.931], [0.0, 3.089, 4.931], [0.0, 0.014, 4.931], [0.0, 8.062, 4.931], [-1.553, 2.499, 5.826], [1.553, 5.572, 5.838], [1.553, 2.499, 5.826], [-1.553, 5.572, 5.838], [-1.553, 4.977, 7.631], [1.553, 4.977, 7.631], [1.553, 3.078, 7.623], [-1.553, 3.078, 7.623], [0.0, 7.461, 8.516], [0.0, 2.488, 8.516], [0.0, 0.588, 8.544], [0.0, 5.562, 8.544], [0.0, 9.929, 10.336], [0.0, 4.956, 10.336], [0.0, 8.048, 10.304], [0.0, 3.075, 10.304], [-1.553, 7.469, 11.219], [1.553, 7.469, 11.219], [-1.553, 5.586, 11.218], [1.553, 5.586, 11.218], [-1.552, 5.13, 12.66], [1.553, 5.13, 12.66], [-1.553, 3.519, 13.06], [1.553, 3.519, 13.06], [-1.552, 6.905, 14.323], [1.554, 6.905, 14.323], [0.0, 9.488, 14.291], [0.0, 4.515, 14.291], [0.001, 6.191, 15.757], [0.001, 1.218, 15.757], [1.553, 3.667, 15.801], [-1.552, 3.667, 15.801], [0.0, 4.477, 16.51], [-1.552, 6.953, 16.499], [1.553, 6.953, 16.499], [0.0, 9.451, 16.51], [0.0, 6.142, 18.002], [1.553, 3.66, 17.98], [-1.552, 3.66, 17.98], [0.0, 1.169, 18.002], [0.0, 4.466, 19.493], [-1.552, 6.946, 19.487], [1.553, 6.946, 19.487], [0.0, 9.439, 19.493], [0.0, 6.148, 20.22], [1.553, 3.662, 20.208], [-1.553, 3.662, 20.208], [0.0, 1.175, 20.22], [0.0, 4.464, 21.702], [-1.553, 6.954, 21.704], [1.553, 6.954, 21.704], [0.0, 9.437, 21.702], [0.0, 6.147, 23.191], [1.553, 3.66, 23.187], [-1.553, 3.66, 23.187], [0.0, 1.173, 23.191], [0.0, 4.454, 23.908], [-1.553, 6.949, 23.918], [1.553, 6.949, 23.918], [0.0, 9.428, 23.908], [0.0, 6.135, 25.423], [1.553, 3.662, 25.407], [-1.553, 3.662, 25.407], [0.0, 1.162, 25.423], [0.0, 4.456, 26.888], [-1.552, 6.928, 26.915], [1.553, 6.928, 26.915], [0.0, 9.43, 26.888]]}}], "notes_on_the_results": {"notes": ["the search could add or remove atoms at the chemical potentials given, as if from a reservoir, and the interface energy includes what that gained; had the two crystals been their only source, with pure elements left over, the same cells would give 3.44 J/m², or less if those elements reacted in turn"]}, "run_times": ["structure search with the learned potential PET-MAD (130 atoms): 571 s on 16 vCPUs (AMD EPYC).", "r²SCAN relaxation in our DFT code (130 atoms): 277 s on 16 vCPUs (Intel Xeon).", "r²SCAN single point in our DFT code (130 atoms): 801 s on 16 vCPUs (Intel Xeon)."]}